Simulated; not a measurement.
{"formula": "Ca3SiO5", "space_group": "P6_3mc", "property": "relaxed structure and formation energy", "method": {"name": "r²SCAN", "program": "dft", "known_error": "On oxides and halides in our tests, it missed measured formation enthalpies by 0.07 eV per atom and volumes by 1% on average. Its competing phases and elements may have used one too. Put on one zero, their energies agreed within 0.13 meV per atom in nine of ten, but about one magnetic run in fifty ended in another state."}, "notes": ["A learned potential took the relaxation's first steps, and DFT finished it. No distortion of lower symmetry was looked for, except any that an order of spins or orbitals brings, so the crystal may be unstable against one.", "The hull is built from a list of measured and predicted phases of these elements, in the same method. Most of those were relaxed by a learned potential and then loosely by DFT, which in a few left the potential's cell as it was.", "A label such as O1 counts that element's sites, in the structure's order.", "The formation energy is relative to fcc Ca, diamond Si and O₂ molecules.", "The relaxed crystal is itself among the listed phases, one from the Materials Project.", "The gap in r²SCAN is typically 20 to 30% too narrow, by our tests."], "values": {"formation_energy_eV_per_atom": -3.275, "energy_above_hull_meV_per_atom": 28, "cohesive_energy_eV_per_atom": 6.07, "band_gap_eV": 3.37, "gap_is_direct": false, "least_direct_gap_eV": 3.38, "density_g_per_cm3": 3.1, "volume_Å3_per_atom": 13.6, "magnetic_order": "none", "dimensions_of_bonding": 3, "is_polar": true, "nearest_neighbours_Å": {"Si–O": 1.64, "Ca–O": 2.3}, "neighbours": {"Ca": "6 O at 2.30 to 2.50 Å [1 more O at 3.16 Å]", "Si": "4 O (3 at 1.64 and 1 at 1.66 Å) [SiO₄ tetrahedron]", "O1": "6 Ca (3 at 2.30 and 3 at 2.35 Å)", "O2": "1 Si at 1.66 Å and 3 Ca at 2.43 Å", "O3": "1 Si at 1.64 Å and 3 Ca (2 at 2.36 and 1 at 2.50 Å)"}, "shortest_distances_of_other_pairs_Å": {"Ca–Ca": 3.26, "Ca–Si": 3.4}, "lowest_mixture_of_other_formulas": [{"formula": "Ca2SiO4", "space_group": "Pnma", "share_of_atoms": 0.778, "formation_energy_eV_per_atom": -3.327, "structure_is_from": "the Materials Project"}, {"formula": "CaO", "space_group": "Fm-3m", "share_of_atoms": 0.222, "formation_energy_eV_per_atom": -3.219, "structure_is_from": "the Materials Project"}], "energy_above_that_mixture_meV_per_atom": 28}, "measured": ["Measured on Ca3SiO5 (hexagonal, R3m): density 3.224 g/cm³.", "Measured on Ca3SiO5 (phase not stated): density 3.16 g/cm³.", "Measured on Ca3SiO5 (hatrurite, R3m): density 3.02 g/cm³.", "Measured on Ca3SiO5 (phase not stated): formation enthalpy -688.4 kcal/mol (298 K).", "Measured on Ca3SiO5 (phase not stated): formation enthalpy -688.1 kcal/mol (single crystal, 298 K).", "Measured on Ca3SiO5 (phase not stated): formation enthalpy -2881 kJ/mol (298 K).", "Measured on Ca3SiO5 (Cm): volume 13.36 Å³/atom (diffraction)."], "structure": {"cell": {"a": 7.193, "c": 5.464}, "sites": [["Ca", "6c", 0.1511, 0.8489, 0], ["Si", "2b", "1/3", "2/3", 0.464], ["O", "2a", 0, 0, 0.2573], ["O", "2b", "1/3", "2/3", 0.161], ["O", "6c", 0.2095, 0.7905, 0.5631]], "relaxed_in": "r²SCAN", "before_relaxation": {"source": "a calculated one from the Materials Project", "space_group": "P6_3mc", "cell": {"a": 7.251, "c": 5.558}, "sites": [["Ca", "6c", 0.151, 0.849, 0], ["Si", "2b", "1/3", "2/3", 0.4699], ["O", "2a", 0, 0, 0.2587], ["O", "2b", "1/3", "2/3", 0.1689], ["O", "6c", 0.2093, 0.7907, 0.5699]]}}, "notes_on_the_results": {"notes": ["Through its 6 O, Ca shares faces with 2 Ca, edges with 4 Ca, and corners with 4 Ca (Ca–O–Ca 108 to 178°) and 4 Si. Through its 4 O, Si shares corners with 12 Ca.", "Another structure of this formula, one from the Materials Project in space group P-1, lies 12 meV per atom below the crystal. That structure has a formation energy of −3.287 eV per atom and 13.4 Å³ per atom, and is listed with 162 atoms in its primitive cell. On its own mesh of k-points, that structure's gap is 4.3 eV in r²SCAN.", "No moments survive from a start with parallel spins.", "The band gap is indirect, from K to Γ. The least direct gap lies at Γ."]}, "run_times": {"relaxation_and_ground_state": ["The learned potential PET-MAD, first guess at the structure, which DFT may not use (18 atoms): 11 s on 4 vCPUs (Intel Xeon).", "r²SCAN single point, 2 runs (18 atoms): 13 s (189 k-points) and 21 s (80 k-points, spin-polarised) on 4 vCPUs.", "r²SCAN relaxation (18 atoms, 80 k-points, 5 steps): 12 s on 4 vCPUs (AMD EPYC 9R45).", "r²SCAN single point with band energies, 2 runs (18 atoms, 80 k-points): 16 s (bands at 6 k-points) and 19 s (bands at 36 k-points) on 4 vCPUs (Intel Xeon).", "Together these used 6.1 vCPU-minutes."]}}